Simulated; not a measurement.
{"material": "BaAu", "space_group": "Pnma (62)", "method": "Plane-wave PAW DFT in our DFT code, on a perfect, fully ordered crystal, which may really be disordered, or stable only at another pressure or temperature. The main method, r²SCAN, relaxed it at 0 K within its space group, and searched its primitive cell for a lower electronic or magnetic state. Its Fermi surface is in r²SCAN, PBEsol, LAK (the meta-GGA of Lebeda, Aschebrock and Kümmel), HSE06 and r²SCAN with spin–orbit coupling, all from that structure and any moments, with no further search. Spin–orbit coupling is left out unless it's named. The interpolated bands were cut into sheets at a row of energies, for a thermal mean at 295 K, and Chambers's formula was summed over the electrons' semiclassical orbits on them, without magnetic breakdown. Except in any section on phonons, the scattering isn't calculated. Every state is assumed to have either the same mean free path λ or the same relaxation time, whose size then cancels from the weak-field Hall coefficient.", "definitions": "The Hall tensor R is that of E = (R B) × J, and is negative for electrons. Its mean is a third of its trace. The Hall density is 1/|eR|, from that mean, and counts the carriers only for a single round pocket. ρλ is the resistivity times an equal path, and its mean is that of the mean conductivity. The Hall mobility is the size of the mean R over the mean resistivity, so in an anisotropic metal it mixes directions. It's left out where the anisotropy is extreme, or puts it above the mobility for every choice of axes. The ballistic conductance is per area of the named plane. x lies along a, y in the plane of a and b, and z at right angles to both.", "tests": "Our tests, as shares of a Hall tensor's largest component (or of 0.5e-10 m³/C, if that is more), for assumed scattering: in the main method, finer meshes and sheets moved about 4,000 metals' tensors at 0 K by a median 0.3%, about one in 100 by over 10%, and the worst by 56%. Our own sum over the triangles stands in for the orbits where the usual sheets failed, where ρλ differs over tenfold between directions, or where the tensors at 0 and 295 K lie very far apart. In PBEsol, VASP with BoltzTraP2 repeated 131 cells of up to 8 atoms within a median 2.5% for equal paths and 5% for equal times, though a tenth were over about 20% off, and the worst 73%. The finer settings moved the mean transverse magnetoresistance at 100 T nm by a median 0.3% of itself and up to 20%, where it's over 0.001%. HSE06's k-mesh is twice as coarse as the others', and neither it nor the phonons' meshes were tested.", "lab_check": "Our Hall coefficients missed their lab check, which was fixed beforehand for equal paths. In 15 nonmagnetic compounds at room temperature, two of them silicides and none an aluminide, the main method's differed from the measured ones by a median 59%, with one sign wrong, and 5 of 14 elements' signs were wrong too. For equal times the compounds' differed by 57%, with no sign wrong. With the phonons' own scattering they differed by 39%, with no sign wrong, in the 14 that gave a value. Most of the measurements are of films or were read off figures, and three doubtful ones were left out. Other studies of three of our worst misses, which we looked for only afterwards, differ from those used by up to tenfold and lie nearer to ours, so these figures may overstate our errors up to twofold.", "series": ["The Au–Ba system: Hall coefficients", "Crystals in Pnma with 4 Au and 4 X in the primitive cell: Hall coefficients"], "doubts": ["Some of these results are doubtful; see the notes after them."], "with_the_phonons'_scattering": "Its phonons weren't calculated, so its stability is unchecked too.", "Hall_coefficient_at_295_K_for_assumed_scattering_1e-10_m3_C": {"r²SCAN": {"equal_mean_free_paths": {"field along a": -2.68, "field along b": -4.44, "field along c": 1.44, "mean": -1.89}, "equal_relaxation_times": {"field along a": 2.49, "field along b": -3.31, "field along c": 10.8, "mean": 3.33}}, "PBEsol": {"equal_mean_free_paths": {"field along a": -2.26, "field along b": -3.93, "field along c": 2.16, "mean": -1.34}, "equal_relaxation_times": {"field along a": 3.02, "field along b": -3.14, "field along c": 10.8, "mean": 3.56}}, "LAK": {"equal_mean_free_paths": {"field along a": -2.68, "field along b": -4.31, "field along c": 0.57, "mean": -2.14}, "equal_relaxation_times": {"field along a": 2.62, "field along b": -3.49, "field along c": 11.3, "mean": 3.49}}, "HSE06": {"equal_mean_free_paths": {"field along a": -1.23, "field along b": -4.58, "field along c": 1.63, "mean": -1.39}, "equal_relaxation_times": {"field along a": 4.29, "field along b": -3.23, "field along c": 10.5, "mean": 3.84}}, "r²SCAN with spin–orbit coupling": {"equal_mean_free_paths": {"field along a": -2.0, "field along b": -8.46, "field along c": 1.67, "mean": -2.93}, "equal_relaxation_times": {"field along a": 3.51, "field along b": -6.0, "field along c": 5.47, "mean": 0.993}}}, "its_mean_for_equal_paths": {"sign": "All 5 methods with a value have it negative, though they share that assumption.", "range_across_methods_1e-10_m3_C": 1.59, "as_percent_of_their_mean_size": 82.0, "equal_times_give_the_opposite_sign_in": ["r²SCAN", "PBEsol", "LAK", "HSE06", "r²SCAN with spin–orbit coupling"]}, "by_band_in_r²SCAN_for_equal_paths": {"about": "The bands near the Fermi level, upwards in energy, but for those with next to no part. Two that a screw axis sticks together on a face of the zone count as one.", "bands": [{"percent_of_the_conductivity": 47.7, "part_of_the_mean_Hall_coefficient_1e-10_m3_C": 9.41}, {"percent_of_the_conductivity": 52.3, "part_of_the_mean_Hall_coefficient_1e-10_m3_C": -11.3}]}, "magnetoresistance": {"about": "The rise of the resistivity in a field, in % and to no finer than 0.001, for equal paths. It depends only on the field times the path. A mean is over fields and currents along x, y and z. These values have no lab check.", "transverse_mean": {"r²SCAN": {"100 T nm": 2.4, "1000 T nm": 80.0}, "PBEsol": {"100 T nm": 2.4, "1000 T nm": 79.0}, "LAK": {"100 T nm": 2.5, "1000 T nm": 81.0}, "HSE06": {"100 T nm": 2.5, "1000 T nm": 80.0}, "r²SCAN with spin–orbit coupling": {"100 T nm": 2.6, "1000 T nm": 87.0}}, "longitudinal_mean": {"r²SCAN": {"100 T nm": 1.3, "1000 T nm": 28.0}, "PBEsol": {"100 T nm": 1.4, "1000 T nm": 29.0}, "LAK": {"100 T nm": 1.3, "1000 T nm": 27.0}, "HSE06": {"100 T nm": 1.3, "1000 T nm": 27.0}, "r²SCAN with spin–orbit coupling": {"100 T nm": 1.0, "1000 T nm": 20.0}}, "in_r²SCAN_at_100_T_nm": {"field along x": {"current along x": 1.8, "current along y": 2.7, "current along z": 2.3}, "field along y": {"current along x": 2.5, "current along y": 1.2, "current along z": 1.6}, "field along z": {"current along x": 2.9, "current along y": 2.4, "current along z": 0.98}}}, "Fermi_surface": {"r²SCAN": {"rho_lambda_1e-16_ohm_m2": {"along a": 29.4, "along b": 20.5, "along c": 29.2, "mean": 25.6}, "mean_speed_1e5_m_s": 4.36, "ballistic_conductance_1e15_S_m2": {"(001)": 0.266, "(100)": 0.262, "(010)": 0.339, "(110)": 0.321, "(101)": 0.27, "(011)": 0.311, "(111)": 0.305}}, "PBEsol": {"rho_lambda_1e-16_ohm_m2": {"along a": 29.6, "along b": 20.5, "along c": 28.9, "mean": 25.6}, "mean_speed_1e5_m_s": 4.37, "ballistic_conductance_1e15_S_m2": {"(001)": 0.267, "(100)": 0.261, "(010)": 0.338, "(110)": 0.32, "(101)": 0.271, "(011)": 0.312, "(111)": 0.305}}, "LAK": {"rho_lambda_1e-16_ohm_m2": {"along a": 31.0, "along b": 22.1, "along c": 28.7, "mean": 26.7}, "mean_speed_1e5_m_s": 4.31, "ballistic_conductance_1e15_S_m2": {"(001)": 0.266, "(100)": 0.246, "(010)": 0.319, "(110)": 0.303, "(101)": 0.266, "(011)": 0.295, "(111)": 0.291}}, "HSE06": {"rho_lambda_1e-16_ohm_m2": {"along a": 30.7, "along b": 21.5, "along c": 29.4, "mean": 26.5}, "mean_speed_1e5_m_s": 5.01, "ballistic_conductance_1e15_S_m2": {"(001)": 0.261, "(100)": 0.249, "(010)": 0.324, "(110)": 0.308, "(101)": 0.264, "(011)": 0.3, "(111)": 0.294}}, "r²SCAN with spin–orbit coupling": {"rho_lambda_1e-16_ohm_m2": {"along a": 36.7, "along b": 25.3, "along c": 34.8, "mean": 31.4}, "mean_speed_1e5_m_s": 3.78, "ballistic_conductance_1e15_S_m2": {"(001)": 0.221, "(100)": 0.21, "(010)": 0.273, "(110)": 0.26, "(101)": 0.223, "(011)": 0.254, "(111)": 0.25}}}, "at_0_K": {"Hall_coefficient_1e-10_m3_C": {"r²SCAN": {"equal_mean_free_paths": {"field along a": -3.25, "field along b": -3.58, "field along c": 2.54, "mean": -1.43}, "equal_relaxation_times": {"field along a": 2.69, "field along b": -2.72, "field along c": 11.4, "mean": 3.78}}}, "largest_change_of_a_component_with_finer_meshes_and_sheets_in_r²SCAN": {"equal_mean_free_paths": {"1e-10_m3_C": 0.008, "percent_of_the_largest_component": 0.2}, "equal_relaxation_times": {"1e-10_m3_C": 0.02, "percent_of_the_largest_component": 0.2}}}, "copper_calculated_likewise": {"Hall_coefficient_at_295_K_1e-10_m3_C": {"with_the_phonons'_scattering": {"r²SCAN": -0.399, "PBEsol": -0.389, "RPBE": -0.477}, "equal_mean_free_paths": {"r²SCAN": -0.357, "PBEsol": -0.358, "LAK": -0.35, "HSE06": -0.375}, "equal_relaxation_times": {"r²SCAN": -0.452, "PBEsol": -0.453, "LAK": -0.444, "HSE06": -0.472}}, "transverse_magnetoresistance_at_100_T_nm_percent": {"r²SCAN": 0.027, "PBEsol": 0.027, "LAK": 0.027, "HSE06": 0.028}}, "structure_in_r²SCAN": {"conventional_cell": {"lengths_A": [8.373, 4.9921, 6.4119], "angles_deg": [90.0, 90.0, 90.0]}, "primitive_vectors_A": [[8.373, 0.0, 0.0], [0.0, 4.9921, 0.0], [0.0, 0.0, 6.4119]], "fractional_sites": [["Ba", 0.1852, 0.25, 0.14], ["Ba", 0.3148, 0.75, 0.64], ["Ba", 0.8148, 0.75, 0.86], ["Ba", 0.6852, 0.25, 0.36], ["Au", 0.0384, 0.25, 0.6379], ["Au", 0.4616, 0.75, 0.1379], ["Au", 0.9616, 0.75, 0.3621], ["Au", 0.5384, 0.25, 0.8621]]}, "notes_on_the_results": {"doubts": ["The mean Hall coefficient's sign depends on the scattering: r²SCAN's for equal paths is the opposite of that for equal times, and so may be wrong.", "In r²SCAN its bands' parts of the mean Hall coefficient for equal paths nearly cancel, so unequal scattering could change even its sign."]}, "run_times": ["r²SCAN relaxation of the crystal, with a search for lower electronic states, in our DFT code (8 atoms): 390 s on 32 vCPUs (Intel Xeon).", "r²SCAN Fermi sheets at 295 K, with their orbits in a magnetic field, in our DFT code (8 atoms): 282 s on 16 vCPUs (Intel Xeon).", "r²SCAN Fermi sheets at 0 K, with their orbits in a magnetic field, in our DFT code, 2 runs (8 atoms): 36 to 135 s each on 16 vCPUs (Intel Xeon).", "PBEsol Fermi sheets at 295 K, with their orbits in a magnetic field, in our DFT code (8 atoms): 163 s on 16 vCPUs (Intel Xeon).", "LAK Fermi sheets at 295 K, with their orbits in a magnetic field, in our DFT code (8 atoms): 120 s on 16 vCPUs (AMD EPYC).", "HSE06 Fermi sheets at 295 K, with their orbits in a magnetic field, in our DFT code (8 atoms): 143 s on 16 vCPUs (AMD EPYC).", "r²SCAN with spin–orbit coupling Fermi sheets at 295 K, with their orbits in a magnetic field, in our DFT code (8 atoms): 166 s on 16 vCPUs (AMD EPYC)."]}